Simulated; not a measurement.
{"property": "binding of a point defect to a dislocation", "host": "GaAs", "host_structure": "zinc-blende", "dislocation": "Lomer edge dislocation", "burgers_vector": "1/2⟨110⟩, 4.01 Å long", "line": "⟨110⟩", "glide_plane": "{001}", "core": "As core", "form": "5/7 ring (rings as seen along the line)", "defect": "interstitial H", "series": ["Interstitials at the Lomer edge dislocation (As core) in GaAs, by defect", "Interstitial H at the dislocations of GaAs, by dislocation"], "definition": "The defect's energy in the perfect crystal less that at its best place found at the core, each over the same cell without it, so that a positive value means attraction. The defect is defined by the atoms added and removed, and may take any shape. The main value has the Fermi level 47% of the way up each method's own gap, which is about as near to the middle as the clean cores stay neutral in HSE06, and on each side the charge that HSE06 makes stable there, among those found. The cores' own bands keep their filling.", "cell": "A periodic cell of 560 atoms, 16.0 Å long along the line, has two straight dislocations of opposite sign. Each lies 20 Å from the nearest other, and the cell was strained to cancel its mean stress, except along the line. The two cores are chemically unlike, and can carry opposite charges, which shifts each one's electrostatic potential. One dislocation takes the defect.", "method": "Plane-wave PAW DFT in our DFT code, at 0 K, with no vibrations or spin–orbit coupling. Every run has a cutoff of 330 eV (the middle of its fade, and below the program's default for many elements), with our DFT code's larger frozen core for As, and Gaussian smearing of 0.01 eV. r²SCAN relaxed the structures, at its own lattice. The values in HSE06 and a dielectric-dependent r²SCAN hybrid (8.6% exact exchange, which is 1/ε∞ in r²SCAN) are single points on those. Each supercell's energy follows our DFT code's search for lower electronic states, magnetic ones included. The reference is a perfect supercell of 576 atoms with the same length along the line. Forces are under 0.02 eV/Å, at the k-point (¼, ¼, ¼). Charged cells have Kumagai and Oba's correction, with r²SCAN's static permittivity (a mean of 13.7), and the two cells are aligned by the potential at the atoms farthest from the cores. A charge counts only where our own test finds its carriers bound to the defect, and not spread through the cell or along a core. A carrier that only a hybrid's own relaxation would trap is missed.", "search": "At the core the learned potential PET-MAD made 96 relaxations, from unlike hollows and other places and from random leaps. At each charge of the main search another learned potential relaxed 76 starts. DFT relaxed 15 structures: the lowest of those, and at other charges its own lowest and some with a bond opened. The perfect crystal was searched likewise, with 9 in DFT.", "known_errors": "This kind of calculation missed its small check against measurements. In Si, r²SCAN binds neutral O 44% and neutral B 90% more strongly than measured, and neutral Au 53% more weakly, though measurements average over sites. A weaker check of sites, mostly against images of nitride alloys, passed with 9 of 10: in eight cases in GaN, AlN and diamond (four from one experiment) r²SCAN puts the solute on the observed side of the core, as its size alone would, and in GaN it picks the dislocation that gathers more Al, but not the one that gathers more Mg. Binding energies in other hosts, and the charge levels, are unchecked. In 15 repeats, a cell with 1.8 times the atoms changed r²SCAN's binding by 0.025 eV (3%) on average, and by up to 0.08 eV (20%) for a charged dopant in GaAs. In 5, a longer line changed it by 0.016 eV (1%) on average. In 29 random cases, two searches from different seeds, one twice as wide and neither with exchanges of atoms, gave main values within 0.05 eV in 25. For a vacancy and an interstitial in SiC they differed by 0.6 and 0.7 eV (19 and 66%). In 6 cases the energy at some charge differed by over 0.1 eV, so the other charges and the levels are less sure. On 67 bindings in 14 semiconductors, r²SCAN in VASP differed by 0.024 eV (2%) on average, and at most by 0.18 eV (43%), for Cu in InP. That leaves out five in which VASP ended in another spin state, and those in which it gave no value. In 58 tests of r²SCAN, PBEsol and RPBE on small cells, these settings gave forces within 0.5% of those at 600 eV with the default cores.", "doubts": ["A charged defect's binding here includes the electrostatic potential of a charged line, which depends on the distance to the other core, and in a real crystal on its screening.", "Some of these results are doubtful; see the notes after them."], "charge": {"at_the_core": -1, "in_the_perfect_crystal": 1}, "binding_energy_eV": {"r²SCAN": 0.93, "HSE06": 0.86, "dielectric-dependent r²SCAN hybrid": 0.94}, "by_charge": {"+1": {"r²SCAN at the core": "1 As at 1.54 Å, 0.0 μB", "r²SCAN in the perfect crystal": "1 As + 1 Ga at 1.54–1.85 Å, 0.0 μB"}, "0": {"r²SCAN at the core": "leaves holes in a band", "r²SCAN in the perfect crystal": "1 Ga + 1 As at 1.66–1.72 Å, 1.0 μB, and metastable, as freeing carriers to a band gains 0.14 eV"}, "−1": {"r²SCAN at the core": "1 Ga at 1.59 Å, 0.0 μB", "r²SCAN in the perfect crystal": "1 Ga at 1.65 Å, 0.0 μB", "binding_eV": {"r²SCAN": 1.43, "HSE06": 1.41}}, "−3": {"r²SCAN at the core": "leaves electrons in a band", "r²SCAN in the perfect crystal": "not calculated"}}, "charge_levels": {"about": "Transitions between the charges that count, in eV above the perfect crystal's valence edge, so with no shallow, hydrogen-like ones. HSE06 has only the charges that r²SCAN makes stable in or near its gap, at the core or in the crystal. The core's are given only within the window in which the clean core stays neutral, as judged by the clean array's bands and by opening a bond to trap two carriers.", "r²SCAN": {"crystal's_gap": 0.96, "in_the_perfect_crystal": {"+1/−1": 0.7}, "window": [0.24], "at_the_core": "none found", "binding_eV_with_the_Fermi_level_at_the_window's_ends": [0.51, 0.77]}, "HSE06": {"crystal's_gap": 1.36, "in_the_perfect_crystal": {"+1/−1": 0.92}, "window": [0.28, 0.69], "at_the_core": {"+1/−1": 0.41}, "binding_eV_with_the_Fermi_level_at_the_window's_ends": [0.96]}}, "structures_in_r²SCAN": {"about": "Of the main states. Atoms are given in Å from the guest, with z along the line, and at the core y normal to {001}. The crystal's nearest neighbours are 2.45 Å apart. An interstitial's clean site is the six nearest atoms of the clean cell. A Löwdin charge depends on its basis, and suits only a comparison of the two places.", "clean_core": {"period_ang": 4.01, "in_8.02_ang_of_line": {"rings_of_3_4_5_or_7_atoms": {"5": 4, "7": 4}, "atoms_without_their_four_usual_neighbours": {"As bonded to 1 As and 3 Ga": 4}}, "shortest_and_longest_bonds_ang": {"Ga–As": [2.36, 2.66], "As–As": [2.49, 2.49]}, "least_and_greatest_bond_angle_deg": [93, 127]}, "at_the_core": {"ang_from_the_core's_middle": 1.5, "side": "away from the extra half-plane (stretched)", "clean_site's_Voronoi_volume_percent_over_the_crystal's": 12.9, "electron's_potential_energy_at_the_clean_site_over_the_far_atoms'_eV": -0.53, "nearest_atoms": "1 Ga at 1.59 Å", "host_atoms_that_moved_over_0.3_bonds": 1, "Lowdin_charge_e": -0.13, "moment_added_to_the_cell_muB": 0.0, "charge_correction_eV": 0.05, "atoms": ["H 0.00 0.00 0.00", "Ga 1.53 0.44 0.00", "Ga -2.58 0.91 0.00", "Ga 0.01 -1.89 2.06", "Ga 0.01 -1.89 -2.06", "As -2.27 -0.51 2.02", "As -2.27 -0.51 -2.02", "As 2.24 -0.59 2.09", "As 2.24 -0.59 -2.09", "As 1.29 2.86 0.00", "As -1.21 2.93 0.00", "As 0.01 -3.33 0.00"]}, "in_the_perfect_crystal": {"nearest_atoms": "1 As + 1 Ga at 1.54–1.85 Å", "host_atoms_that_moved_over_0.3_bonds": 0, "Lowdin_charge_e": -0.03, "moment_added_to_the_cell_muB": 0.0, "charge_correction_eV": 0.06, "atoms": ["H 0.00 0.00 0.00", "As 0.00 1.54 0.00", "Ga 0.00 -1.85 0.00", "Ga -1.21 2.04 2.09", "Ga -1.21 2.04 -2.10", "Ga 2.42 2.04 0.00", "As 1.19 -2.18 2.06", "As -2.38 -2.18 0.00", "As 1.19 -2.18 -2.06", "As 0.01 1.15 4.02", "As -3.48 1.15 2.00", "As 3.48 1.15 2.01", "As -3.48 1.15 -2.01", "As 0.01 1.15 -4.02", "As 3.48 1.15 -2.01", "Ga -0.03 -1.31 4.03", "Ga -3.48 -1.31 2.03", "Ga 3.50 -1.31 1.99", "Ga -0.03 -1.31 -4.03", "Ga -3.48 -1.31 -2.04", "Ga 3.50 -1.31 -1.99"]}}, "notes_on_the_results": {"doubts": ["In r²SCAN the clean cell would itself take up charge at that Fermi level, so the neutral line isn't the true reference there.", "So whatever happens over about 5 Å from a core may owe more to the cell than to a lone dislocation."]}, "run_times": ["r²SCAN relaxation of the host alone in the dipole's cell, with a search for lower electronic states, in our DFT code (560 atoms): 49 s on one H200.", "a search of a defect's sites and shapes, with the learned potential PET-MAD, 2 runs (560 to 576 atoms): 313 to 379 s each on 16 vCPUs (Intel Xeon).", "r²SCAN relaxation of the defect in the dipole's cell, with a search for lower electronic states, in our DFT code, 15 runs (561 atoms): 46 to 199 s each on one H100.", "relaxations with a learned potential, and not DFT, 10 runs (561 to 577 atoms): 15 to 26 s each on one shared H100.", "r²SCAN relaxation of the host after the guest has left, in the dipole's cell, with a search for lower electronic states, in our DFT code (560 atoms): 52 s on one H100.", "HSE06 single point of the defect in the dipole's cell, with a search for lower electronic states, in our DFT code, 2 runs (561 atoms): 92 s each on one H100.", "HSE06 single point of the host alone in the dipole's cell, with a search for lower electronic states, in our DFT code (560 atoms): 83 s on one H200.", "r²SCAN relaxation of carriers that the clean core traps, in the dipole's cell, with a search for lower electronic states, in our DFT code (560 atoms): 52 s on one H100.", "r²SCAN relaxation of carriers that the clean core traps, in the dipole's cell, with a search for lower electronic states, in our DFT code (560 atoms): 59 s on one H200.", "dielectric-dependent r²SCAN hybrid single point of the defect in the dipole's cell, with a search for lower electronic states, in our DFT code (561 atoms): 121 s on one H100.", "dielectric-dependent r²SCAN hybrid single point of the host alone in the dipole's cell, with a search for lower electronic states, in our DFT code (560 atoms): 116 s on one H200.", "r²SCAN relaxation of the host alone in the perfect supercell, with a search for lower electronic states, in our DFT code (576 atoms): 41 s on one H100.", "r²SCAN relaxation of the defect in the perfect supercell, with a search for lower electronic states, in our DFT code, 9 runs (577 atoms): 47 to 97 s each on one H100.", "HSE06 single point of the defect in the perfect supercell, with a search for lower electronic states, in our DFT code, 2 runs (577 atoms): 98 to 100 s each on one H100.", "HSE06 single point of the host alone in the perfect supercell, with a search for lower electronic states, in our DFT code (576 atoms): 87 s on one H200.", "dielectric-dependent r²SCAN hybrid single point of the defect in the perfect supercell, with a search for lower electronic states, in our DFT code (577 atoms): 127 s on one H100.", "dielectric-dependent r²SCAN hybrid single point of the host alone in the perfect supercell, with a search for lower electronic states, in our DFT code (576 atoms): 114 s on one H200."]}